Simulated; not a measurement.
{"formula": "Zn3BeTe4", "space_group": "I-42m", "property": "point defect", "of": {"defect": "Be on Zn's site", "site": ["Zn", "4d", 0, 0.5, 0.25]}, "method": {"name": "HSE06 supercell at one k-point, with the atoms held where r²SCAN+rVV10 left them after a search in PBEsol, and corrected for its size", "program": "VASP 6.6.1, with our DFT code for the band gap and the permittivities, and pydefect 0.10.1 for the correction"}, "notes": ["Charges from +2 to −2 were calculated, in a supercell of 48 atoms whose images lie 11.2 Å apart. There, at one mean-value k-point, away from Γ, VASP relaxed 14 defect structures with PBEsol, and then, with r²SCAN+rVV10, the best at each charge that the defect held. A relaxation stops, often at its first step in the second functional, once it is predicted to gain under 4 meV more in the first or 8 meV in the second, and that gain is counted. One that runs out of steps may have up to 50 meV left. The size correction (after Kumagai and Oba) uses a static permittivity of 9.8 to 9.9 by axis. Of two sites it is on the one that is lowest at a charge of 0, by 0.07 eV in PBEsol. Its other charges were started only there, and on another site its levels may differ.", "An electron that might trap itself beside it wasn't sought. Only the nearest neighbours are listed, so longer bonds may be left out.", "The remaining notes are on the crystal's structure and ground state.", "The gap in r²SCAN+rVV10 is typically 20 to 30% too narrow, by our tests.", "With spin–orbit coupling a gap in r²SCAN+rVV10 is usually too narrow, so it needn't be nearer the real one than the gap without."], "caution": "Some of these results are doubtful; see the notes after them.", "values": {"host_band_gap_eV": 2.78, "stable_charges": [0], "transition_levels": []}, "structure": {"cell": {"a": 5.972, "c": 11.918}, "sites": [["Zn", "2a", 0, 0, 0], ["Zn", "4d", 0, 0.5, 0.25], ["Be", "2b", 0, 0, 0.5], ["Te", "8i", 0.2368, 0.2368, 0.3802]], "relaxed_in": "r²SCAN+rVV10", "starting_structure": "a calculated one from the Alexandria database"}, "ground_state": {"method": "r²SCAN+rVV10", "program": "our DFT code", "energy_above_hull_meV_per_atom": 6, "magnetic_order": "none"}, "notes_on_the_results": {"notes": ["VASP then ran HSE06 on one of the defect's structures and on the perfect cell, with the atoms held. Those are the states that were stable in r²SCAN or might become so, and the hybrid hasn't tested any other charge. The valence-band top is the perfect cell's highest level, moved by r²SCAN's step from its k-point to the true top, and the gap of 2.8 eV is HSE06's by our DFT code. These values leave out spin–orbit coupling, which narrows the ground state's gap by 0.27 eV.", "The defect is neutral at every Fermi level, with no level found in the gap. No positive state was found to be stable in the gap. No negative state was found to be stable in the gap.", "Counting from the valence-band top, the study from r²SCAN+rVV10's energies, in the same gap, has no level in the gap.", "At a charge of 0, it has 4 Te at 2.48 Å, where Zn had 4 Te at 2.62 Å.", "HSE06 often makes so wide a gap too narrow, by a few tenths of an eV or, in the widest, by over 2 eV, so levels may lie further from one edge or both than is given, and one just inside the true gap may be missed."], "on_the_method": {"known_error": "This sort of defect wasn't checked systematically, but donors' levels deeper than 0.1 eV were 0.3 eV from measured ones on average, and anion vacancies' 0.5 eV."}}, "run_times": {"this_property": ["Our DFT code, r²SCAN single point, 2 runs (8 atoms): 8 s (200 k-points) and 13 s (75 k-points) on 4 vCPUs.", "Our DFT code, r²SCAN single point with band energies, 2 runs (8 atoms, 75 k-points): 8 s (bands at 25 k-points) and 21 s (bands at 49 k-points) on 4 vCPUs.", "Our DFT code, HSE06 single point with band energies (8 atoms, 75 k-points, bands at 4 k-points): 79 s on 16 vCPUs (AMD EPYC).", "Our DFT code, r²SCAN single point with band energies (8 atoms, 5×5×5 k-mesh, bands at 4 k-points): 10 s on 4 vCPUs (AMD EPYC).", "Our DFT code, r²SCAN DFPT Γ-point phonons, permittivity and Born charges with their ground state (8 atoms, 75 k-points, 7×7×7 k-mesh for the density and further k-points of its own for the field's response): 51 s on 16 vCPUs (AMD EPYC).", "pydefect, finite-size charge corrections, 11 runs: 2 to 3 s each on 4 vCPUs (AMD EPYC), summing to 24 s.", "Its runs, timed or not, include those on the perfect crystal, and the semilocal search for the defect's structures."]}}